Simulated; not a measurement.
{"series": "MoF6* + H* → MoF5* + HF* on tetragonal MoSi₂(112)", "what_changes": "the layer that covers the face", "about": "These values are gathered from the members' own records, and the series may have further members that aren't given here. A pair of members is compared in the methods that have both. The methods disagree on it if two put it in opposite orders, each by more than any stated margin, and it's otherwise too close to tell if one is within that margin. Signs are counted likewise. A percentage is null where the mean size is within the margin. Agreement between methods doesn't show that they're right.", "quantities": [{"quantity": "the top above the reactants, in eV", "methods_and_checks": ["Plane-wave PAW DFT. rev-vdW-DF2 made the structures and vibrations, from starts that learned potentials proposed, and r²SCAN+rVV10, optB88-vdW and RPBE are single points on those structures. optB88-vdW is close kin to rev-vdW-DF2, so their agreement shows little. RPBE has no dispersion, so it binds large fragments too weakly, to the slab and to each other. A star marks what is adsorbed. Energies are electronic, with no zero-point energy unless they say so. PET-MAD ran with D3 dispersion. A covered cell keeps its whole layer, and no barrier to getting through that is counted. Against 15 barriers of small molecules on Ru, Rh, Ir and NiAl, derived from measurements (three are those of functionals that match molecular beams, one of them RPBE), the mean absolute error was 0.41 eV (46% of the mean size) in rev-vdW-DF2, 0.50 (55%) in r²SCAN+rVV10, 0.35 (39%) in optB88-vdW and 0.16 (18%) in RPBE. On average rev-vdW-DF2 put the 7 from the gas 0.56 eV (77%) too low, the 5 splittings on the surface 0.29 eV (31%) too low and the 3 recombinations 0.28 eV (22%) too high. In rev-vdW-DF2, 29 differences between them of over 0.2 eV (0.87 on average) were 58% off, and 86% had the right sign. So rev-vdW-DF2 missed our pass mark (0.2 eV and 25%, with differences under 50% off and 85% right in sign). RPBE met it. Trends between faces are barely tested. No measured case had a halogen, a precursor or a large ligand, or was on Mo or a silicide. That check is of clean faces. Among spectators only two values were checked, water's binding among O on Ru and CO's barrier to burning among O on Rh (with 0.44 of a layer, against the measured 0.5), and the mean absolute error was 0.18 eV (20% of the mean size) in rev-vdW-DF2, 0.33 (37%) in r²SCAN+rVV10, 0.18 (21%) in optB88-vdW and 0.27 (30%) in RPBE. These are too few for a pass."], "members": [{"member": "none", "note": "On the lowest proposed path DFT couldn't converge this step's saddle, so the barrier is only an estimate, which may be too high or too low.", "rev-vdW-DF2": 2.24, "r²SCAN+rVV10": 2.68, "optB88-vdW": 2.33, "RPBE": 2.26}, {"member": "H*, 9 in the cell, or 7.3 a nm²", "note": "Its own record lists doubts. ", "rev-vdW-DF2": 2.62, "r²SCAN+rVV10": 2.95, "optB88-vdW": 2.64, "RPBE": 2.42}], "agreement": {"margin": 0.05, "all methods but RPBE": {"on_each_member's_sign": {"agree": 2, "disagree": 0}, "on_each_pair's_order": {"agree": 1, "disagree": 0}}, "all methods": {"on_each_member's_sign": {"agree": 2, "disagree": 0}, "on_each_pair's_order": {"agree": 1, "disagree": 0}}, "r²SCAN+rVV10 against rev-vdW-DF2": {"on_each_member's_sign": {"agree": 2, "disagree": 0}, "on_each_pair's_order": {"agree": 1, "disagree": 0}, "mean_difference": 0.385, "mean_absolute_difference_as_percent_of_the_mean_size": 15.8, "mean_absolute_difference_in_changes_between_members_as_percent_of_their_mean_size": 28.9}, "optB88-vdW against rev-vdW-DF2": {"on_each_member's_sign": {"agree": 2, "disagree": 0}, "on_each_pair's_order": {"agree": 1, "disagree": 0}, "mean_difference": 0.055, "mean_absolute_difference_as_percent_of_the_mean_size": 2.3, "mean_absolute_difference_in_changes_between_members_as_percent_of_their_mean_size": 18.4}, "RPBE against rev-vdW-DF2": {"on_each_member's_sign": {"agree": 2, "disagree": 0}, "on_each_pair's_order": {"agree": 1, "disagree": 0}, "mean_difference": -0.09, "mean_absolute_difference_as_percent_of_the_mean_size": 4.5, "mean_absolute_difference_in_changes_between_members_as_percent_of_their_mean_size": 57.9}}}]}